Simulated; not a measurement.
{"formula": "RbAg2PO4", "space_group": "I-42m", "property": "electric field gradients and quadrupole couplings", "method": {"name": "r²SCAN", "program": "dft", "known_error": "In our tests on 74 crystals, 83 quadrupole couplings of various elements lay typically 10% from the measured ones, and within 25% four times in five, though small ones can be far off."}, "notes": ["The gradients are for atoms at rest. Vzz is the tensor's principal value of largest size. A coupling is the size of eQVzz/h, for the isotope's tabulated quadrupole moment Q (Stone, IAEA, INDC(NDS)-0833, 2021).", "The remaining notes are on the crystal's structure and ground state.", "r²SCAN puts Cu's and Ag's filled d levels too high, so such a compound's gap is typically 0.8 to 1.5 eV too narrow, and can close."], "values": {"sites": {"Rb": {"Vzz_1e21_V_per_m2": -2.24, "asymmetry": 0.0, "Vzz_axis": "along c", "isotope": "87Rb", "quadrupole_coupling_size_MHz": 7.23, "highest_NQR_line_MHz": 3.62}, "Ag": {"Vzz_1e21_V_per_m2": 9.56, "asymmetry": 0.0}, "P": {"Vzz_1e21_V_per_m2": 0.045, "asymmetry": 0.0}, "O": {"Vzz_1e21_V_per_m2": 8.19, "asymmetry": 0.68, "isotope": "17O", "quadrupole_coupling_size_MHz": 5.07, "highest_NQR_line_MHz": 1.41}}}, "structure": {"cell": {"a": 5.77, "c": 7.187}, "sites": [["Rb", "2a", 0, 0, 0], ["Ag", "4d", 0, 0.5, 0.25], ["P", "2b", 0, 0, 0.5], ["O", "8i", 0.1565, 0.1565, 0.3772]], "relaxed_in": "r²SCAN", "starting_structure": "a calculated one, made by putting other elements into a structure from the Materials Project or the Crystallography Open Database and relaxing it with the learned potential PET-OMat"}, "ground_state": {"method": "r²SCAN", "program": "dft", "energy_above_hull_meV_per_atom": 0, "magnetic_order": "none"}, "run_times": {"this_property": ["r²SCAN single point with electric field gradients (8 atoms, 7×7×7 k-mesh): 8 s on 4 vCPUs (AMD EPYC)."]}}